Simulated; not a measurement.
{"formula": "C8H18Cd2Cl4N2O6", "space_group": "P2_1/c", "property": "orbital make-up of the electronic states", "method": {"name": "r²SCAN+rVV10, with Löwdin's projections of the states", "program": "our DFT code", "known_error": "In our tests on 61 crystals, our DFT code and VASP agreed within 0.05 eV on a centre and 1 point on a share nine times in ten, but another choice of orbitals often changes a share by 10 to 60% of itself, and typically moves a centre by 0.1 eV, or by 0.3 for an early metal's d and 0.7 for a metal's p."}, "notes": ["Our DFT code projects the states on free atoms' orbitals, made orthogonal by Löwdin's method, and our own script averages over energy, so counts and shares are approximate.", "A shell's centre is the mean energy of the middle 80% of its filled states, over all its element's atoms, and its marks are the means around their 10% and 90% points. Its count includes its share of the bonds, so a formally empty shell has one too.", "In our tests against measurement (in arXiv:1505.05245 and arXiv:2007.11150), r²SCAN put the d states of Zn and Cd 1.6 to 3.2 eV too high.", "Energies are from the valence-band top, and states are counted down to −12 eV, or −17 for Cd 4d. A shell may have gaps between its marks, so its centre is a mean and needn't be a level. Weight in a distant band can pull a mark far out, and the centre too.", "The shares of the highest filled and the lowest empty state are means over any states that are degenerate with them. Those within 0.3 eV can differ, since a flatter band nearby can outweigh that state.", "The remaining notes are on the crystal's structure and ground state.", "The gap in r²SCAN+rVV10 is typically 20 to 30% too narrow, by our tests."], "caution": "Some of these results are doubtful; see the notes after them.", "values": {"filled_shells": {"N 2p": {"electrons_per_atom": 3.3, "centre_eV": -7.24, "lower_mark_eV": -11.4, "upper_mark_eV": -3.4}, "H 1s": {"electrons_per_atom": 0.6, "centre_eV": -5.88, "lower_mark_eV": -10.5, "upper_mark_eV": -3.4}, "Cd 4d": {"electrons_per_atom": 10.0, "centre_eV": -6.3, "lower_mark_eV": -6.8, "upper_mark_eV": -5.1}, "C 2p": {"electrons_per_atom": 2.6, "centre_eV": -5.44, "lower_mark_eV": -9.0, "upper_mark_eV": -3.0}, "O 2p": {"electrons_per_atom": 4.9, "centre_eV": -3.34, "lower_mark_eV": -7.6, "upper_mark_eV": -0.5}, "Cl 3p": {"electrons_per_atom": 5.7, "centre_eV": -1.24, "lower_mark_eV": -3.0, "upper_mark_eV": -0.4}}, "shares_within_0.3_eV_of_the_valence_band_top_percent": {"Cl 3p": 85, "Cd 4d": 6, "O 2p": 6, "C 2p": 1, "the rest": 1}, "shares_within_0.3_eV_of_the_conduction_band_bottom_percent": {"C 2p": 17, "Cl 3p": 10, "O 2p": 10, "H 1s": 8, "N 2p": 1, "the rest": 54}, "shares_of_the_highest_filled_state_percent": {"Cl 3p": 93, "Cd 4d": 6}, "shares_of_the_lowest_empty_state_percent": {"Cl 3p": 11, "H 1s": 11, "C 2p": 4, "O 2p": 3, "N 2p": 1, "the rest": 71}}, "structure": {"cell": {"a": 8.583, "b": 14.295, "c": 7.196, "beta": 109.87}, "sites": [["N", "4e", 0.1433, 0.0136, 0.179], ["H", "4e", 0.0138, 0.1359, 0.0557], ["H", "4e", 0.0345, 0.5946, 0.7923], ["H", "4e", 0.0862, 0.5093, 0.279], ["H", "4e", 0.141, 0.099, 0.4182], ["H", "4e", 0.2037, 0.1208, 0.0142], ["H", "4e", 0.2271, 0.5323, 0.65], ["H", "4e", 0.3241, 0.1055, 0.3584], ["H", "4e", 0.3704, 0.5631, 0.4172], ["H", "4e", 0.4769, 0.5682, 0.6445], ["Cd", "4e", 0.3592, 0.7464, 0.0287], ["C", "4e", 0.0058, 0.0399, 0.8194], ["C", "4e", 0.0926, 0.0849, 0.0174], ["C", "4e", 0.2302, 0.0579, 0.3752], ["C", "4e", 0.3163, 0.5167, 0.0275], ["O", "4e", 0.3464, 0.003, 0.706], ["O", "4e", 0.3519, 0.5905, 0.9564], ["O", "4e", 0.3701, 0.5864, 0.5465], ["Cl", "4e", 0.1311, 0.7188, 0.1873], ["Cl", "4e", 0.4133, 0.2445, 0.1342]], "relaxed_in": "r²SCAN+rVV10", "starting_structure": "a measured one from the Crystallography Open Database"}, "ground_state": {"method": "r²SCAN+rVV10", "program": "our DFT code", "energy_above_hull_meV_per_atom": 119, "magnetic_order": "none"}, "notes_on_the_results": {"notes": ["What a shell has below the lowest energy that is counted, as in the 2s bands of N, O and F, is left out, so its count can be short. That limit may run through a band here, so the marks and centres of N 2p and H 1s may depend on it.", "The rest of the states lies in shells that aren't named, such as most elements' outer s, or in no orbital, as between the atoms. At the conduction-band bottom it is so large that the named shells are a poor description. Most metals' empty p shells aren't projected on, so their neighbours' counts and shares take in part of that weight."]}, "run_times": {"this_property": ["Our DFT code, r²SCAN+rVV10 single point with density of states (80 atoms, 36 k-points, 224-point k-mesh for the density of states): 3.1 min on 16 vCPUs (AMD EPYC)."]}}